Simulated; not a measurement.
{"formula": "La2AgAl3Ge4", "space_group": "P-4m2", "property": "band gap", "method": {"name": "HSE06, without phonons or spin–orbit coupling", "program": "dft", "known_error": "In our tests HSE06 closed several narrow gaps, of up to 0.3 eV, and an optical one of 0.75 eV. A zero can also be false where the real crystal has a lower symmetry."}, "values": {"band_gap_eV": 0.0}, "structure": {"cell": {"a": 4.686, "c": 9.655}, "sites": [["La", "2g", 0, 0.5, 0.2547], ["Ag", "1a", 0, 0, 0], ["Al", "1b", 0.5, 0.5, 0], ["Al", "2g", 0, 0.5, 0.6104], ["Ge", "1c", 0.5, 0.5, 0.5], ["Ge", "1d", 0, 0, 0.5], ["Ge", "2g", 0, 0.5, 0.8675]], "relaxed_in": "r²SCAN", "starting_structure": "a calculated one from the Alexandria database"}, "ground_state": {"method": "r²SCAN", "program": "dft", "energy_above_hull_meV_per_atom": 116, "band_gap_eV": 0.0, "magnetic_order": "none"}, "run_times": {"this_property": ["HSE06 single point with band energies (10 atoms, 64 k-points, bands at 5 k-points): 31 s on 16 vCPUs (AMD EPYC)."]}}